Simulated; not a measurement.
{"formula": "Mg3Sb2", "space_group": "C2/m", "property": "refractive index and optical absorption", "method": {"name": "r²SCAN+rVV10 by independent particles, moved to HSE06's gap, without excitons, local fields, phonons or spin–orbit coupling", "program": "dft", "known_error": "In our tests on 54 crystals with direct gaps over 1.2 eV, it missed the refractive index measured below the gap by 3% on average, while Abbe numbers were about a quarter too high, and absorption near the edge was often only half the measured."}, "notes": ["If p, d or f levels of Sb form a band edge, spin–orbit coupling mixes them, which can brighten a weak or forbidden transition, though not one that parity forbids, and can shrink the spread between polarisations.", "Coordinates of k are in the reciprocal axes of the conventional cell.", "The remaining notes are on the crystal's structure and ground state.", "Without spin–orbit coupling, a narrow gap in r²SCAN+rVV10 of a compound of Sb, Te, Hg or Tl can be too wide as well as too narrow.", "With spin–orbit coupling a gap in r²SCAN+rVV10 is usually too narrow, so it needn't be nearer the real one than the gap without."], "caution": "Some of these results are doubtful; see the notes after them.", "structure": {"cell": {"a": 17.412, "b": 4.432, "c": 10.698, "beta": 101.38}, "sites": [["Mg", "2a", 0, 0, 0], ["Mg", "4i", 0.0298, 0, 0.6622], ["Mg", "4i", 0.2894, 0, 0.3869], ["Mg", "4i", 0.3203, 0, 0.0219], ["Mg", "4i", 0.3742, 0, 0.7173], ["Sb", "4i", 0.132, 0, 0.4841], ["Sb", "4i", 0.1899, 0, 0.1462], ["Sb", "4i", 0.4657, 0, 0.1761]], "relaxed_in": "r²SCAN+rVV10", "starting_structure": "a calculated one from the Alexandria database"}, "values": {"refractive_index_at_long_wavelengths": 3.32, "electronic_permittivity": 11.0, "refractive_index_at_589_nm": 4.24, "refractive_index_at_589_nm_by_polarisation": {"at 29° from a": 4.07, "along b": 4.1, "at 18° from c": 4.58}, "birefringence_at_long_wavelengths": 0.218, "birefringence_at_589_nm": 0.514, "abbe_number": null, "onset_of_direct_absorption_at_1_per_μm_eV": 1.64, "onset_above_band_gap_eV": 0.79, "onset_of_direct_absorption_at_10_per_μm_eV": 2.06, "direct_absorption_at_589_nm_per_μm": 12, "efficiency_of_an_ideal_solar_cell_0.5_μm_thick_by_direct_absorption_percent": 12.2}, "ground_state": {"method": "r²SCAN+rVV10", "program": "dft", "energy_above_hull_meV_per_atom": 33, "magnetic_order": "none"}, "notes_on_the_results": {"notes": ["Every transition is moved up by 0.05 eV, which makes the least direct gap 1.35 eV, as in HSE06. The band gap in HSE06 is 0.85 eV, and without phonons nothing is absorbed between the two.", "The transition across r²SCAN+rVV10's least direct gap, at a point near k = (0.16, 0, −0.52), is forbidden or nearly so: its Kane energy 2|p|²/m is under 0.01 eV. The first transition at that point whose mean Kane energy is 1 eV or more lies 0.88 eV higher.", "Some polarisation reaches 1 per μm at 1.60 eV, and at 1.83 eV all of them do, a spread of 0.23 eV. The first polarisation lies at 38° from a and the last along b, 90° apart.", "Up to 8 eV, the mean ε₂, smoothed by 0.1 eV, has a peak of 26 at 3.5 eV.", "Light of 589 nm lies above the direct gap, so the index there is the real part of a complex one, which we haven't tested and which can change fast with the wavelength. The mean index rises by 0.2777 from 656 to 486 nm, for an Abbe number of 11.7, which doesn't count, since the crystal absorbs at or near those wavelengths.", "Sunlight (AM1.5G) offers 52.2 mA/cm² above the band gap of 0.85 eV, of which a film 500 nm thick on a mirror, with no reflection at its front, absorbs 24.1 by direct transitions. With only the radiative loss of a perfect absorber with that gap, a film's efficiency would be 12.2%. With so indirect a gap a real film also absorbs with a phonon's help, as silicon does, and could be far more efficient.", "Spin–orbit coupling, which is left out, narrows the band gap by 0.12 eV, but hardly changes the least direct one.", "The onsets share the error of HSE06's gap. In our tests on 27 semiconductors to which it gave under 1 eV, HSE06 missed the measured gap by 0.2 eV on average.", "The remaining notes are on the crystal's structure and ground state.", "The crystal lies 33 meV per atom above another structure of this formula, one from the Materials Project in space group Ia-3.", "Another structure of this formula, a measured one (COD 1539534) in space group P-3m1, lies 26 meV per atom below the crystal."]}, "run_times": {"this_property": ["HSE06 single point with band energies (15 atoms, 48 k-points, bands at 6 k-points): 34 s on 32 vCPUs (Intel Xeon).", "r²SCAN+rVV10 single point with independent-particle optics (15 atoms, 96 k-points, 163 bands, k·p interpolation between the k-points): 79 s on 16 vCPUs (Intel Xeon).", "r²SCAN+rVV10 single point with independent-particle optics (15 atoms, 96 k-points, 1 k-point for the optics, 24 empty bands): 31 s on 16 vCPUs (Intel Xeon).", "Together these used 47 vCPU-minutes."]}}